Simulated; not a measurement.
{"material": "amorphous Sn₄₀Zn₂₈In₂₇Ge₅ oxide", "family": "amorphous oxide semiconductors", "design": {"base": "Sn", "second": "In", "second_percent": 27, "third": "Zn", "third_percent": 28, "fourth": "Ge", "fourth_percent": 5}, "nominal_atomic_percent": {"Ge": 1.93, "In": 10.44, "O": 61.32, "Sn": 15.47, "Zn": 10.83}, "method": "One cell of this glass, which learned potentials quenched from the melt and DFT then relaxed. One cell's values scatter about the glass's. Springs kept the hot anions from pairing. So fast a quench leaves more disorder than a real glass has, and the composition may really crystallise or unmix. VASP then calculated the cells in r²SCAN+rVV10 at one k-point, without spin. A cell counts as relaxed if no force is over 0.15 eV/Å. A learned potential proposes how the ions follow a strain or a field, and directions in which it slides are pinned. That can leave one cell's modulus a fifth too high. The moduli are Voigt's averages, an upper bound. Neighbours are counted within 1.32 times the cation's usual distance to its three nearest anions, and their means are over the cations. The mean bond length averages each kind of bond's median. The formation energy is from the elements' crystals and molecules, whose runs had their own cutoff and k-meshes, with no correction. The electrons' responses are plain r²SCAN's. The spectrum is of independent electrons on a finer mesh, with the empty bands raised by HSE06's shift. Tauc's line is fitted where α is 30,000 to 200,000 per cm, and no gap is given where it ends well below the cells' lowest transitions. The index is at 633 nm, from ε∞ in a finite field, with that spectrum's dispersion.", "check_against_measurements": {"summary": "Against measurements on dense films and bulk glasses of oxides and oxynitrides, this method's mean error, and its root-mean-square error in a change, were: density 1% low and 5% (45 cases); Young's modulus 18% low and 21% (29 cases); index 1% high and 3% (34 cases); dielectric constant κ 3% low and 37% (76 cases); Tauc gap 13% low and 23% (31 cases, and 1 with no value). Over amorphous materials of all sorts, they were 1% high and 2% for 50 bond lengths, and 1% high and 13% for 53 coordination numbers. No formation energy or thermal conductivity was compared.", "properties": {"density": {"bar": "met", "least_change_taken_as_resolved": "12%"}, "Young's modulus": {"bar": "missed, with an error in a change of 21% (23% among films), against a bar of 11% and 64% for predicting no change", "least_change_taken_as_resolved": "26%"}, "refractive index": {"bar": "missed, with an error in a change of 4.1% among films, against a bar of 3.5% and 19% for predicting no change", "least_change_taken_as_resolved": "7%"}, "dielectric constant κ": {"bar": "missed, with an error in a change of 37% (45% among films), against a bar of 15% and 90% for predicting no change", "least_change_taken_as_resolved": "57%"}, "mean bond length": {"bar": "missed, with an error in a change of 2.7% among films, against a bar of 2% and 22% for predicting no change", "least_change_taken_as_resolved": "4%"}, "mean coordination number": {"bar": "missed, with an error in a change of 13% (15% among films), against a bar of 10% and 69% for predicting no change", "least_change_taken_as_resolved": "17%"}}}, "atoms_in_the_cell": {"Ge": 2, "In": 10, "O": 60, "Sn": 15, "Zn": 11}, "density_g_per_cm3": 6.299, "youngs_modulus_gpa": 110.616, "mean_coordination": 5.289, "mean_bond_length_angstrom": 2.061, "formation_energy_ev_per_atom": -1.73, "bulk_modulus_gpa": 106.74, "shear_modulus_gpa": 41.67, "failures": [], "structure_from_the_learned_potential": {"cubic_cell_side_angstrom": 10.806, "positions_angstrom": {"Ge": [[2.46, 6.87, 2.016], [6.188, 4.21, 8.286]], "In": [[3.703, 1.784, 1.729], [2.371, 7.283, 9.563], [6.334, 3.156, 0.592], [5.984, 0.838, 9.057], [1.94, 1.654, 9.952], [9.012, 7.244, 8.556], [6.91, 0.253, 2.997], [4.464, 9.482, 0.854], [4.277, 7.089, 4.889], [8.784, 4.983, 0.336]], "O": [[10.352, 9.947, 4.898], [8.227, 2.07, 6.854], [7.987, 10.261, 1.31], [2.473, 0.102, 5.816], [5.786, 0.633, 5.09], [5.617, 2.572, 7.804], [7.054, 4.304, 9.805], [2.927, 0.188, 0.386], [5.798, 7.621, 6.495], [7.331, 4.629, 1.856], [8.758, 6.721, 6.597], [9.296, 4.158, 8.2], [8.558, 7.298, 1.124], [10.57, 10.382, 1.882], [7.142, 9.163, 3.967], [9.378, 4.369, 4.651], [8.19, 9.581, 6.393], [4.408, 9.154, 4.763], [4.832, 5.33, 8.395], [3.574, 6.182, 3.152], [10.181, 0.471, 7.634], [6.911, 4.559, 6.729], [3.234, 7.871, 7.69], [2.141, 0.281, 3.048], [1.332, 4.438, 3.561], [4.875, 0.113, 2.495], [8.464, 1.157, 4.124], [9.592, 3.002, 10.729], [0.077, 1.66, 5.323], [7.638, 1.973, 1.785], [1.699, 5.703, 8.216], [9.104, 7.183, 3.933], [2.025, 2.824, 0.907], [2.408, 5.991, 0.467], [6.992, 7.505, 9.221], [10.112, 6.122, 9.984], [6.218, 6.327, 4.049], [1.85, 0.13, 8.47], [3.104, 3.383, 9.35], [10.745, 8.353, 7.565], [4.212, 7.932, 10.161], [9.191, 9.005, 9.748], [0.563, 6.964, 5.26], [5.907, 9.846, 10.142], [0.7, 7.018, 2.306], [3.75, 2.305, 3.826], [0.638, 2.664, 8.394], [7.986, 1.152, 9.72], [6.117, 8.16, 1.48], [2.607, 2.969, 6.435], [0.986, 8.632, 10.377], [5.079, 1.726, 10.723], [4.614, 3.86, 1.595], [9.891, 4.71, 2.131], [10.685, 0.692, 10.211], [2.858, 8.558, 1.84], [10.209, 2.089, 2.49], [6.666, 3.349, 4.171], [5.542, 10.062, 7.62], [3.303, 5.466, 5.851]], "Sn": [[7.406, 7.496, 2.86], [9.27, 0.992, 0.834], [1.421, 1.367, 6.866], [7.466, 8.78, 0.025], [3.76, 0.309, 4.367], [5.173, 8.212, 8.448], [6.196, 9.543, 5.766], [0.256, 0.548, 3.584], [10.651, 5.762, 3.745], [8.467, 3.26, 3.208], [9.772, 8.201, 5.662], [9.425, 2.193, 8.79], [9.123, 0.545, 5.909], [3.202, 4.413, 7.655], [0.119, 9.87, 8.962]], "Zn": [[1.869, 7.038, 6.627], [0.207, 4.683, 8.788], [2.767, 3.798, 4.604], [5.597, 4.62, 3.104], [6.383, 2.42, 5.86], [7.051, 6.238, 5.849], [8.837, 4.041, 6.393], [0.651, 3.528, 1.958], [10.473, 7.594, 0.678], [1.548, 9.943, 1.284], [3.285, 4.298, 0.237]]}}, "structure_relaxed_by_dft": {"cubic_cell_side_angstrom": 10.781, "positions_angstrom": {"Ge": [[2.457, 6.849, 2.028], [6.162, 4.224, 8.282]], "In": [[3.695, 1.766, 1.723], [2.379, 7.236, 9.554], [6.311, 3.168, 0.613], [5.96, 0.836, 9.034], [1.945, 1.65, 9.914], [8.999, 7.17, 8.539], [6.896, 0.246, 2.985], [4.46, 9.452, 0.845], [4.217, 7.057, 4.943], [8.777, 4.984, 0.342]], "O": [[10.313, 9.929, 4.875], [8.221, 2.088, 6.862], [7.975, 10.244, 1.293], [2.43, 0.068, 5.775], [5.771, 0.623, 5.092], [5.59, 2.581, 7.79], [7.049, 4.291, 9.795], [2.933, 0.176, 0.359], [5.795, 7.589, 6.492], [7.309, 4.657, 1.871], [8.731, 6.706, 6.572], [9.281, 4.211, 8.211], [8.548, 7.282, 1.106], [10.537, 10.321, 1.889], [7.138, 9.128, 3.954], [9.365, 4.36, 4.655], [8.169, 9.556, 6.376], [4.386, 9.112, 4.755], [4.812, 5.356, 8.412], [3.581, 6.172, 3.157], [10.145, 0.453, 7.62], [6.901, 4.554, 6.73], [3.232, 7.852, 7.645], [2.148, 0.294, 3.019], [1.35, 4.423, 3.56], [4.87, 0.089, 2.485], [8.412, 1.179, 4.13], [9.581, 3.0, 10.704], [0.066, 1.654, 5.305], [7.617, 1.98, 1.782], [1.696, 5.715, 8.151], [9.072, 7.148, 3.903], [2.021, 2.803, 0.897], [2.387, 5.963, 0.478], [6.985, 7.47, 9.198], [10.136, 6.112, 9.98], [6.181, 6.329, 4.042], [1.852, 0.12, 8.434], [3.057, 3.409, 9.304], [10.761, 8.333, 7.513], [4.218, 7.887, 10.133], [9.171, 8.974, 9.674], [0.562, 6.981, 5.232], [5.908, 9.83, 10.121], [0.697, 7.007, 2.325], [3.777, 2.275, 3.819], [0.608, 2.652, 8.369], [7.968, 1.153, 9.698], [6.104, 8.134, 1.458], [2.57, 2.939, 6.426], [0.996, 8.607, 10.341], [5.055, 1.745, 10.685], [4.586, 3.847, 1.607], [9.872, 4.691, 2.135], [10.683, 0.677, 10.211], [2.845, 8.538, 1.819], [10.185, 2.066, 2.489], [6.638, 3.368, 4.17], [5.525, 10.027, 7.604], [3.533, 5.281, 5.773]], "Sn": [[7.372, 7.452, 2.835], [9.254, 1.0, 0.83], [1.404, 1.352, 6.84], [7.465, 8.758, 0.01], [3.756, 0.289, 4.356], [5.172, 8.163, 8.419], [6.177, 9.504, 5.749], [0.27, 0.532, 3.572], [10.641, 5.736, 3.749], [8.435, 3.266, 3.212], [9.699, 8.186, 5.602], [9.381, 2.219, 8.761], [9.094, 0.555, 5.897], [3.202, 4.426, 7.594], [0.119, 9.848, 8.945]], "Zn": [[1.65, 7.293, 6.75], [0.262, 4.645, 8.811], [2.807, 3.768, 4.584], [5.529, 4.637, 3.12], [6.346, 2.439, 5.848], [7.024, 6.2, 5.806], [8.834, 4.076, 6.403], [0.661, 3.51, 1.954], [10.47, 7.582, 0.698], [1.536, 9.923, 1.252], [3.279, 4.284, 0.231]]}}, "run_times": ["melt and quench on the learned potential PET-MAD-S 1.6 (with VASP's single points, to correct its pressure), 6 runs (96 to 103 atoms): 3,935 to 5,253 s each on 16 vCPUs (AMD EPYC, Intel Xeon).", "r²SCAN+rVV10 relaxation in VASP, 6 runs (96 to 103 atoms): 958 to 3,575 s each on 16 vCPUs (AMD EPYC).", "r²SCAN response to a field in VASP, 4 runs (96 to 98 atoms): 2,338 to 6,251 s each on 16 vCPUs (AMD EPYC).", "r²SCAN+rVV10 force constants in VASP, 4 runs (96 to 98 atoms): 1,594 to 3,185 s each on 16 vCPUs (AMD EPYC, Intel Xeon).", "r²SCAN+rVV10 elastic constants in VASP, 6 runs (96 to 103 atoms): 2,483 to 4,345 s each on 16 vCPUs (AMD EPYC, Intel Xeon).", "HSE06 levels in VASP, 4 runs (96 to 98 atoms): 270 to 418 s each on 16 vCPUs (AMD EPYC).", "r²SCAN optical spectrum in VASP, 4 runs (96 to 98 atoms): 1,168 to 3,173 s each on 16 vCPUs (AMD EPYC, Intel Xeon)."]}